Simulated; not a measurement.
{"formula": "RbTl2RuF8", "space_group": "P2/m", "property": "effective masses", "method": {"name": "r²SCAN without spin–orbit coupling or phonons, as the bare bands' conductivity masses, averaged over each edge's carriers at 300 K", "program": "The DFT code and BoltzTraP2 26.3.1"}, "notes": ["A carrier's mass is the harmonic mean over directions.", "The distance to the next band is the least at one k-point, among the states within 0.1 eV of the edge.", "Spin–orbit coupling on its heavy atoms can change the masses markedly.", "The moments are held in their order, which a real crystal may have lost at 300 K. Another order, even of nearly the same energy, can halve or double a heavy mass.", "Values are capped at 50 mₑ. A heavier mass is only rough, and the interpolation's noise can make it far too light.", "The remaining notes are on the crystal's structure and ground state.", "The magnetic orders were compared without spin–orbit coupling, which is strong on Ru, and can change which is lowest.", "r²SCAN can choose the wrong magnetic order, or give one to a crystal that really has none."], "caution": "Some of these results are doubtful; see the notes after them.", "structure": {"cell": {"a": 4.713, "b": 8.047, "c": 6.44, "beta": 96.2}, "sites": [["Rb", "1a", 0, 0, 0], ["Tl", "2l", 0.5, 0.2401, 0.5], ["Ru", "1b", 0, 0.5, 0], ["F", "2m", 0.4836, 0, 0.7283], ["F", "2n", 0.352, 0.5, 0.1617], ["F", "4o", 0.1119, 0.3317, 0.8232]], "relaxed_in": "r²SCAN", "starting_structure": "a calculated one from the Alexandria database"}, "values": {"electron_mass_mₑ": "over 50", "electron_masses_by_direction_mₑ": {"at 7° from a": "over 50", "along b": "over 50", "at 7° from the normal to the ab plane": "over 50"}, "electron_density_of_states_mass_mₑ": 21, "effective_density_of_conduction_states_at_300_K_per_cm3": 2.4e+21, "distance_to_the_next_conduction_band_of_its_spin_eV": 0.03, "hole_mass_mₑ": 2.3, "hole_masses_by_direction_mₑ": {"along b": 1.1, "at 16° from the normal to the bc plane": 4.1, "at 16° from c": 9.4}, "hole_density_of_states_mass_mₑ": 2.7, "effective_density_of_valence_states_at_300_K_per_cm3": 1.1e+20, "distance_to_the_next_valence_band_of_its_spin_eV": 0.15}, "ground_state": {"method": "r²SCAN", "program": "dft", "energy_above_hull_meV_per_atom": 89, "magnetic_order": "antiferromagnetic"}, "notes_on_the_results": {"notes": ["Electrons: 67 mₑ at 7° from a, 200 along b and 320 at 7° from the normal to the ab plane, with a harmonic mean of 130. Their density-of-states mass, with all bands and valleys, is 21.0 mₑ. At the edge's own wavevector, the next band of its spin lies 0.08 eV higher. Among the states within 0.1 eV of the edge, that vertical distance falls to about 0.03 eV.", "The gap of these bands, 0.60 eV, is well under HSE06's, 1.15, so their edges may be other states than the real ones, or have other shapes.", "The magnetic cell is twice as large as the crystal's primitive cell. That folds the bands, so the next band can be the same one, brought from another wavevector.", "The remaining notes are on the crystal's structure and ground state.", "Without a U, the gap in r²SCAN of a compound with moments on an open d shell can be several times too narrow."], "on_the_method": {"known_error": "We have no test on magnets or on bands as narrow as its electrons', whose masses depend strongly on the functional, and whose real carriers often hop as small polarons."}}, "run_times": {"this_property": ["r²SCAN single point with band energies, 6 runs (24 atoms, 90 k-points, spin-polarised): from 21 s (bands at 1 k-point) to 3.9 min (bands at 320 k-points) on 16 vCPUs, summing to 9.4 min.", "BoltzTraP2, band interpolation and Boltzmann transport (24 atoms, 10 bands, 548 irreducible k-points): 9 s on 4 vCPUs (AMD EPYC).", "Together these used 2.5 vCPU-hours."]}}